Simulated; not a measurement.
{"formula": "CoSbAs", "space_group": "P2_1/c", "property": "band gap under pressure", "method": {"name": "r²SCAN, from cells of slightly less and more volume with the shape and atoms relaxed, at 0 K", "program": "dft", "known_error": "In our tests of r²SCAN on nine mostly stiff crystals without moments, the gap's dE/d ln V was on average 1.0 eV from the measured one and its dE/dP 7 meV per GPa, though a soft crystal's error per GPa can be many times that."}, "notes": ["The slopes leave out spin–orbit coupling, which can change them."], "caution": "Some of these results are doubtful; see the notes after them.", "structure": {"cell": {"a": 6.181, "b": 6.107, "c": 6.209, "beta": 115.89}, "sites": [["Co", "4e", 0.2122, 0.01, 0.207], ["Sb", "4e", 0.3471, 0.6322, 0.1348], ["As", "4e", 0.1482, 0.1418, 0.8326]], "relaxed_in": "r²SCAN", "starting_structure": "a calculated one, made by putting other elements into a structure from the Materials Project or the Crystallography Open Database and relaxing it with the learned potential PET-OMat"}, "values": {"gap_slope_with_pressure_meV_per_GPa": 6.1, "gap_slope_with_log_volume_eV": -0.75, "least_direct_gap_slope_with_log_volume_eV": -0.03, "hydrostatic_bulk_modulus_GPa": 123}, "ground_state": {"method": "r²SCAN", "program": "dft", "energy_above_hull_meV_per_atom": 0, "band_gap_eV": 0.13, "band_gap_with_spin_orbit_eV": 0.14, "magnetic_order": "none"}, "notes_on_the_results": {"notes": ["With 1% less and more volume (steps of 0.01 in ln V), and the shape and atoms relaxed, the pressure changes by +1.26 and −1.20 GPa, which is a bulk modulus of 123 GPa. Each 1% of volume changes a by 0.31%, b by 0.32% and c by 0.30%, and the angles too.", "The r²SCAN gap changes by +7 meV when squeezed and by −8 meV when stretched, so dE/d ln V is −0.75 eV and dE/dP is 6.1 meV per GPa.", "The least direct gap changes by 0 meV when squeezed and by −1 meV when stretched, so its dE/d ln V is −0.03 eV and its dE/dP is 0.3 meV per GPa.", "A slope of under 1 eV in the volume is within the method's error, so even its sign is unsure.", "The remaining notes are on the crystal's structure and ground state.", "In r²SCAN, a gap as narrow as this crystal's is often half the real one, or less."]}, "run_times": {"this_property": ["r²SCAN relaxation in a fixed cell, 7 runs (12 atoms, 180 k-points): from 10 s (1 step) to 24 s (5 steps) on 16 vCPUs (AMD EPYC), summing to 1.9 min.", "r²SCAN single point with band energies, 3 runs (12 atoms, 5×5×5 k-mesh, bands at 195 k-points): 21 to 22 s each on 16 vCPUs (AMD EPYC), summing to 65 s.", "Together these used 48 vCPU-minutes."]}}